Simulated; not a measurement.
{"material": "ZrO2 with Ta on 6.25% of the cation sites and N on 3.12% of the anion sites, stress-free", "series": ["Fluorite oxides with 2 Ta on cation sites and 2 N on anion sites, in a cell of 32 formula units, stress-free: the host changes", "ZrO2 with 2 X on cation sites and 2 N on anion sites, in a cell of 32 formula units, stress-free: the element X changes", "ZrO2 with n Ta on cation sites and n N on anion sites, in a cell of 32 formula units, stress-free: the number n changes"], "method": "Plane-wave PAW DFT in our DFT code, with static nuclei, in a neutral periodic cell of 32 formula units, Zr30Ta2O62N2. Structures were searched with the learned potential PET-MAD, which also proposed the steps, and relaxed on r²SCAN+rVV10's forces at the k-point (¼, ¼, ¼). Values in r²SCAN, PBEsol and LDA are each relaxed again in that functional, on its own lattice, and HSE06's are single points on the r²SCAN+rVV10 structures. Energies, gaps and charges are taken on four k-points that include Γ, after a search for lower electronic states, which also tries spin in the main method, and in the others if the gap is narrow. A gap is between the last filled and the first empty level there, a defect's included. The smooth cutoff is centred at 570 eV, or 510 eV in HSE06. The cell's edges are free and its angles held. The polar phase's long axis is a, its polar and spacer layers alternate along b, and its polar axis is c. Space groups are those of the pure oxides. The starting state was tested for a plateau by relaxing its atoms further, towards 0.001 eV/Å, and then its cell if they moved, and any fall of over 0.5 meV per formula unit was kept. The reversed states and any minimum on a route weren't tested so. The cations are in one fixed quasi-random arrangement. Coordinations are Hoppe's effective ones, with their weighted bond lengths. The dopants' and vacancies' sites aren't searched again in the reversed state, so it can differ in energy. Uniform reversal is a climbing elastic band on which the rows of anions along c are held in step, as is the ions' net shift along a and b. The atoms are otherwise free. A barrier is its top over the starting state. That top wasn't tested for a second unstable direction, so a lower way may lie beside it. The polarisation is half the charge that a reversal moves along c, by Berry phases. Those phases, and the images' and the reversed state's energies, are at (¼, ¼, ¼). The steepest slope is the field along c at which the band's own path would run downhill throughout. Nothing is relaxed in a field, so it only estimates the intrinsic coercive field. Real films switch by nuclei and moving walls, at lower fields. The free path holds no atoms, and its barrier depends on the cell's size. It was searched with PET-MAD, on which its way between the saddles rests. The other methods have only the saddle that is highest in the main one.", "known_errors": ["The checks against measurements give mean differences, for r²SCAN+rVV10 unless another method is named. Our marks were set beforehand. A value's is in brackets, and changes between compositions or stresses have to be within 50% of their size, with 80% going the right way.", "The polarisation by the tetragonal route, against spontaneous ones inferred from Y-doped HfO2 films: 12% off on 3 values (mark 20%). This met our marks.", "That polarisation, against √3 times the remanent one of (111) HfO2 films with Ce, Y or Zr: 2.1 times as large on 5 values (mark 20%); the changes are 46% off; 2 of 2 go the right way. This missed our marks. A remanent value counts only the part of a film that is polar and switches.", "The steepest slope of a uniform reversal's energy against its polarisation, on the route where it's least, against the coercive fields along c of (111) HfO2 films with Ce, Y or Zr: 7.7 times as large on 5 values (mark 50%). This missed our marks. Films switch by nuclei and moving walls.", "Barriers have no measured values. Other dopants weren't checked, nor the effects of vacancies or strain.", "VASP's r²SCAN+rVV10 differs by 4% on 22 barriers (of 74 meV per formula unit on average).", "In undoped crystals, on 24 barriers (of 106 meV per formula unit on average), the differences from the RPA are 5% for r²SCAN+rVV10, 7% for r²SCAN, 5% for PBEsol, 9% for LDA and 12% for HSE06.", "The free path is searched twice, the second time harder, and the lower sound one is kept. ", "Our DFT code warns that the Berry phases' mesh is coarse, but 2×2×4 k-points changed 15 polarisations by 0.3% at most.", "Another quasi-random arrangement of the dopants changed 48 uniform barriers by 11% on average, and 37 meV per formula unit at most."], "doubts": ["Some of these results are doubtful; see the notes after them."], "starting_state": {"r²SCAN+rVV10": {"a_b_c_A": [5.266, 5.05, 5.079], "volume_per_cation_site_A3": 33.76, "by_element": {"Ta": {"coordination": 6.4, "bond_A": 2.057, "bader_charge_e": 2.95}, "Zr": {"coordination": 6.7, "bond_A": 2.147, "bader_charge_e": 2.68}, "O": {"coordination": 3.4, "bond_A": 2.14, "bader_charge_e": -1.34}, "N": {"coordination": 3.5, "bond_A": 2.106, "bader_charge_e": -1.63}}, "mean_anion_shifts_from_fluorite_A": {"tetragonal_along_a": 0.36, "polar_along_c": 0.283, "antipolar_along_c": 0.277}}, "gap_eV": {"r²SCAN+rVV10": 3.83, "HSE06": 4.82}}, "uniform_reversal": {"by the tetragonal structure": {"motion": "The threefold oxygens go back through their fluorite sites, and the same layers end polar.", "barrier_meV_per_formula_unit": {"r²SCAN+rVV10": 42.9, "r²SCAN": 41.6, "PBEsol": 42.7, "LDA": 40.2, "HSE06": 42.2}, "polarisation_uC_per_cm2": {"r²SCAN+rVV10": 53.2, "r²SCAN": 51.1, "PBEsol": 54.2, "LDA": 56.2}, "steepest_slope_as_a_field_there_and_back_MV_per_cm": {"r²SCAN+rVV10": [9.3, 11.4], "r²SCAN": [8.2, 11.2], "PBEsol": [10.1, 11.1], "LDA": [10.6, 11.5]}, "reversed_state's_energy_meV_per_formula_unit": {"r²SCAN+rVV10": 1.0, "r²SCAN": 1.1, "PBEsol": 0.5, "LDA": 0.3}, "r²SCAN+rVV10": {"tetragonal_minimum": "yes", "anions'_mean_travel_against_the_cations_A": 0.568, "effective_charge_of_an_anion_over_that_travel_e": -1.97, "images": {"charge_switched_uC_per_cm2": [0.0, 7.8, 15.3, 23.1, 31.6, 41.7, 54.1, 66.9, 77.8, 84.8, 92.0, 98.9, 106.3], "energy_meV_per_formula_unit": [0.0, 6.5, 20.4, 33.7, 38.8, 34.4, 29.3, 35.7, 43.0, 38.7, 24.5, 8.6, 1.0], "largest_force_left_eV_per_A": 0.05}}, "top": {"r²SCAN+rVV10": {"a_b_c_A": [5.24, 5.082, 5.088], "volume_per_cation_site_A3": 33.87, "by_element": {"Ta": {"coordination": 5.2, "bond_A": 1.999, "bader_charge_e": 2.91}, "Zr": {"coordination": 6.4, "bond_A": 2.14, "bader_charge_e": 2.69}, "O": {"coordination": 3.1, "bond_A": 2.131, "bader_charge_e": -1.34}, "N": {"coordination": 3.1, "bond_A": 2.067, "bader_charge_e": -1.63}}, "mean_anion_shifts_from_fluorite_A": {"tetragonal_along_a": 0.31, "polar_along_c": -0.125, "antipolar_along_c": -0.088}}, "gap_eV": {"r²SCAN+rVV10": 4.02, "HSE06": 5.03}}}, "with the layers changing roles": {"motion": "The spacer layers turn polar as the polar ones turn into spacers. Halfway is the Pbcn structure, or the tetragonal one where the antipolar shift vanishes.", "barrier_meV_per_formula_unit": {"r²SCAN+rVV10": 95.4, "r²SCAN": 67.7, "HSE06": 55.3}, "HSE06_along_the_band": {"about": "The r²SCAN+rVV10 top is image 6, where the start is 0. HSE06 was run on each inner image whose r²SCAN+rVV10 energy over the start is positive and exceeds 80% of HSE06's at that top, and its highest counts as its top. Its own path wasn't relaxed.", "energy_by_image_meV_per_formula_unit": {"2": 26.2, "3": 43.7, "4": 46.2, "5": 43.2, "6": 36.6, "7": 40.9, "8": 43.9, "9": 55.3, "10": 39.3}}, "another_way": "In r²SCAN+rVV10 this band keeps an antipolar shift halfway, as the Pbcn structure does. A second band to the same state, begun by the tetragonal structure, has a barrier of 45.4 meV per formula unit. So this route's other values aren't for the lowest way to that state.", "polarisation_uC_per_cm2": {"r²SCAN+rVV10": 54.1, "r²SCAN": 51.8, "PBEsol": 55.1, "LDA": 57.4}, "steepest_slope_as_a_field_there_and_back_MV_per_cm": {"r²SCAN": [10.6, 9.4]}, "reversed_state's_energy_meV_per_formula_unit": {"r²SCAN+rVV10": 10.7, "r²SCAN": 10.7, "PBEsol": 12.6, "LDA": 12.5}, "no_field": "In r²SCAN+rVV10, PBEsol and LDA the band takes another way, or is too irregular for one.", "antipolar_shift_near_halfway_A": {"r²SCAN+rVV10": 0.34, "r²SCAN": 0.34, "PBEsol": 0.0, "LDA": 0.0}, "r²SCAN+rVV10": {"anions'_mean_travel_against_the_cations_A": 0.57, "effective_charge_of_an_anion_over_that_travel_e": -2.0, "images": {"charge_switched_uC_per_cm2": [0.0, 11.0, 22.5, 33.6, 43.8, 48.6, 54.3, 54.5, 52.4, 66.4, 81.5, 96.6, 108.1], "energy_meV_per_formula_unit": [0.0, 13.0, 42.7, 73.9, 92.3, 94.6, 95.7, 95.6, 95.1, 87.1, 54.5, 22.5, 10.7], "largest_force_left_eV_per_A": 0.07}}, "top": {"r²SCAN+rVV10": {"a_b_c_A": [5.631, 5.008, 5.177], "volume_per_cation_site_A3": 36.5, "by_element": {"Ta": {"coordination": 5.3, "bond_A": 1.991, "bader_charge_e": 2.92}, "Zr": {"coordination": 5.7, "bond_A": 2.097, "bader_charge_e": 2.7}, "O": {"coordination": 2.9, "bond_A": 2.091, "bader_charge_e": -1.35}, "N": {"coordination": 2.5, "bond_A": 2.009, "bader_charge_e": -1.62}}, "mean_anion_shifts_from_fluorite_A": {"tetragonal_along_a": 0.537, "polar_along_c": -0.002, "antipolar_along_c": 0.342}}, "gap_eV": {"r²SCAN+rVV10": 4.24, "HSE06": 5.21}}}, "across the cation planes": {"motion": "The threefold oxygens go on through a plane of cations, by the Pbcm structure. That moves charge the opposite way to the other two routes.", "barrier_meV_per_formula_unit": {"r²SCAN+rVV10": 129.6, "r²SCAN": 140.9, "PBEsol": 134.2, "LDA": 133.2, "HSE06": 160.9}, "polarisation_uC_per_cm2": {"r²SCAN+rVV10": 66.6, "r²SCAN": 68.0, "PBEsol": 66.3, "LDA": 66.2}, "steepest_slope_as_a_field_there_and_back_MV_per_cm": {"r²SCAN+rVV10": [14.0, 13.6], "r²SCAN": [14.7, 14.2], "PBEsol": [14.7, 14.5], "LDA": [15.0, 15.0]}, "reversed_state's_energy_meV_per_formula_unit": {"r²SCAN+rVV10": 6.3, "r²SCAN": 7.0, "PBEsol": 5.3, "LDA": 4.7}, "r²SCAN+rVV10": {"anions'_mean_travel_against_the_cations_A": 0.695, "effective_charge_of_an_anion_over_that_travel_e": -2.02, "images": {"charge_switched_uC_per_cm2": [0.0, 9.1, 20.5, 34.7, 50.5, 67.4, 83.3, 98.8, 112.8, 124.2, 133.2], "energy_meV_per_formula_unit": [0.0, 8.3, 35.0, 76.6, 114.2, 129.6, 116.2, 82.1, 42.8, 15.2, 6.3], "largest_force_left_eV_per_A": 0.04}}, "top": {"r²SCAN+rVV10": {"a_b_c_A": [5.289, 4.992, 5.004], "volume_per_cation_site_A3": 33.03, "by_element": {"Ta": {"coordination": 5.7, "bond_A": 2.011, "bader_charge_e": 2.92}, "Zr": {"coordination": 6.1, "bond_A": 2.129, "bader_charge_e": 2.67}, "O": {"coordination": 3.0, "bond_A": 2.107, "bader_charge_e": -1.33}, "N": {"coordination": 3.6, "bond_A": 2.093, "bader_charge_e": -1.61}}, "mean_anion_shifts_from_fluorite_A": {"tetragonal_along_a": 0.367, "polar_along_c": 0.624, "antipolar_along_c": 0.624}}, "gap_eV": {"r²SCAN+rVV10": 3.89, "HSE06": 4.83}}}}, "easiest_uniform_route": {"r²SCAN+rVV10": "by the tetragonal structure", "HSE06": "by the tetragonal structure", "note": "r²SCAN+rVV10 counts the second band with the layers changing roles. The other methods have only the first bands."}, "lowest_free_path_found": {"search": "PET-MAD relaxed 14 paths, towards 3 reversed states. The one that was kept, by its r²SCAN+rVV10 top, began as the route by the tetragonal structure, taken as a moving front. It has 2 high summits in PET-MAD, of which r²SCAN+rVV10 refined 1. No path began from the second, lower band with the layers changing roles, which might have led to a lower one.", "barrier_meV_per_formula_unit": {"r²SCAN+rVV10": 41.9, "r²SCAN": 40.1, "PBEsol": 41.8, "LDA": 38.9, "HSE06": 40.6}, "r²SCAN+rVV10": {"barrier_eV_per_cell": 1.34, "barrier_over_the_lowest_uniform_one": 0.98, "rows_of_oxygen_at_the_top": {"under a fifth of the way": 0, "on their way": 8, "over four fifths of the way": 0}}, "top": {"r²SCAN+rVV10": {"a_b_c_A": [5.24, 5.083, 5.09], "volume_per_cation_site_A3": 33.88, "by_element": {"Ta": {"coordination": 5.4, "bond_A": 2.006, "bader_charge_e": 2.91}, "Zr": {"coordination": 6.4, "bond_A": 2.141, "bader_charge_e": 2.69}, "O": {"coordination": 3.2, "bond_A": 2.133, "bader_charge_e": -1.34}, "N": {"coordination": 3.1, "bond_A": 2.07, "bader_charge_e": -1.63}}, "mean_anion_shifts_from_fluorite_A": {"tetragonal_along_a": 0.312, "polar_along_c": -0.123, "antipolar_along_c": -0.091}}, "gap_eV": {"r²SCAN+rVV10": 4.06, "HSE06": 5.07}}}, "changes": {"from": "ZrO2, stress-free", "the barrier to uniform reversal by the tetragonal structure, in meV per formula unit": {"r²SCAN+rVV10": 0.7, "r²SCAN": 0.8, "PBEsol": 1.2, "LDA": 1.2, "HSE06": 1.1, "methods_agree_on_the_sign": "too close to tell"}, "the barrier to uniform reversal with the layers changing roles, in meV per formula unit": {"r²SCAN+rVV10": -13.7, "r²SCAN": -11.5, "HSE06": -4.2, "methods_agree_on_the_sign": "yes among these, but there is no value in PBEsol and LDA", "note": "The other case's record lists a doubt on this."}, "the barrier to uniform reversal across the cation planes, in meV per formula unit": {"r²SCAN+rVV10": 0.5, "r²SCAN": -1.5, "PBEsol": -0.6, "LDA": 2.5, "HSE06": -2.9, "methods_agree_on_the_sign": "no"}, "the barrier on the lowest free path found, in meV per formula unit": {"r²SCAN+rVV10": -0.3, "r²SCAN": -0.7, "PBEsol": 0.2, "LDA": 0.6, "HSE06": -0.3, "methods_agree_on_the_sign": "too close to tell", "note": "The two paths differ in kind, as only one has its rows in step at its top."}, "the polarisation that reverses by the tetragonal structure, in μC/cm²": {"r²SCAN+rVV10": -0.5, "r²SCAN": -0.6, "PBEsol": -0.3, "LDA": -0.2, "methods_agree_on_the_sign": "too close to tell"}, "the polarisation that reverses across the cation planes, in μC/cm²": {"r²SCAN+rVV10": 0.1, "r²SCAN": 0.2, "PBEsol": 0.1, "LDA": 0.1, "methods_agree_on_the_sign": "too close to tell"}}, "r²SCAN+rVV10_structure_at_the_top_by_the_tetragonal_structure": {"cell_A": [[10.479, 0.0, 0.0], [0.0, 10.164, 0.0], [0.0, 0.0, 10.176]], "fractional_positions": {"Ta": "0.9939 0.0066 0.0327; 0.2582 0.5116 0.2847", "Zr": "0.9978 0.0044 0.5245; 0.9998 0.2423 0.2678; 0.0040 0.2457 0.7750; 0.9924 0.5000 0.0247; 0.9941 0.5030 0.5259; 0.0021 0.7496 0.2758; 0.0064 0.7515 0.7775; 0.2580 0.0062 0.2789; 0.2570 0.9994 0.7734; 0.2451 0.2521 0.0281; 0.2459 0.2511 0.5273; 0.2536 0.5027 0.7768; 0.2473 0.7453 0.0243; 0.2455 0.7449 0.5230; 0.4878 0.0046 0.0290; 0.4941 0.0025 0.5271; 0.5073 0.2463 0.2806; 0.5048 0.2502 0.7765; 0.4940 0.5032 0.0271; 0.4935 0.5063 0.5249; 0.5091 0.7432 0.2801; 0.5091 0.7467 0.7756; 0.7564 0.0032 0.2738; 0.7549 0.0034 0.7752; 0.7388 0.2415 0.0274; 0.7441 0.2462 0.5263; 0.7602 0.5016 0.2780; 0.7573 0.5038 0.7765; 0.7415 0.7456 0.0287; 0.7479 0.7492 0.5276", "O": "0.1438 0.1122 0.1454; 0.1051 0.1253 0.3986; 0.1482 0.1210 0.6514; 0.0937 0.1100 0.9033; 0.0848 0.3554 0.1230; 0.1670 0.3751 0.3784; 0.0896 0.3620 0.6274; 0.1598 0.3565 0.8764; 0.1534 0.6166 0.1572; 0.1043 0.6198 0.3982; 0.1467 0.6190 0.6503; 0.1033 0.6170 0.9031; 0.0822 0.8625 0.1207; 0.1583 0.8655 0.3773; 0.0914 0.8653 0.6304; 0.1673 0.8535 0.8723; 0.3918 0.1403 0.1505; 0.3546 0.1328 0.4021; 0.3973 0.1323 0.6501; 0.3463 0.1277 0.9014; 0.3303 0.4003 0.1408; 0.4088 0.3837 0.3860; 0.3419 0.3858 0.6392; 0.4050 0.3792 0.8940; 0.3994 0.6410 0.1398; 0.3970 0.6338 0.6474; 0.3540 0.6293 0.8950; 0.3312 0.8958 0.1259; 0.4127 0.8913 0.3764; 0.3417 0.8881 0.6273; 0.4140 0.8857 0.8804; 0.6392 0.1140 0.1499; 0.6047 0.1159 0.3996; 0.6468 0.1181 0.6488; 0.5986 0.1172 0.8991; 0.5829 0.3581 0.1297; 0.6626 0.3593 0.3783; 0.5888 0.3620 0.6299; 0.6598 0.3635 0.8803; 0.6474 0.6142 0.1501; 0.6101 0.6143 0.4000; 0.6482 0.6198 0.6491; 0.6032 0.6167 0.8991; 0.5858 0.8604 0.1279; 0.6619 0.8593 0.3807; 0.5931 0.8643 0.6316; 0.6664 0.8598 0.8794; 0.8531 0.1333 0.3942; 0.8977 0.1329 0.6413; 0.8484 0.1423 0.8861; 0.8354 0.3843 0.1289; 0.9143 0.3887 0.3776; 0.8387 0.3887 0.6285; 0.9130 0.3944 0.8744; 0.8995 0.6258 0.1509; 0.8567 0.6337 0.3990; 0.8991 0.6317 0.6496; 0.8535 0.6380 0.8983; 0.8422 0.8748 0.1407; 0.9089 0.8858 0.3888; 0.8455 0.8831 0.6416; 0.9175 0.8978 0.8917", "N": "0.3551 0.6292 0.3919; 0.8932 0.1219 0.1389"}}, "notes_on_the_results": {"doubts": ["In PBEsol the band with the layers changing roles settled on another way than in r²SCAN+rVV10, so its top (46.6 meV per formula unit) isn't counted as this route's barrier.", "In LDA the band with the layers changing roles settled on another way than in r²SCAN+rVV10, so its top (45.3 meV per formula unit) isn't counted as this route's barrier.", "In r²SCAN+rVV10 the band with the layers changing roles turns sharply at its highest image, which thus wasn't climbing when the band ended. So that barrier is only that image's height, and may be no saddle's."]}, "run_times": ["tighter r²SCAN+rVV10 relaxations of the phases in our DFT code, 12 runs (96 atoms): 53 to 80 s each on 8 vCPUs (AMD EPYC 9755).", "one route's r²SCAN+rVV10 relaxations and elastic bands in our DFT code, with starts and steps from PET-MAD, 4 runs (96 atoms): 644 to 900 s each on 8 vCPUs (AMD EPYC 9755).", "a search for paths with PET-MAD, and its r²SCAN+rVV10 saddles in our DFT code, 2 runs (96 atoms): 1,073 to 1,807 s each on 16 vCPUs (AMD EPYC 9755).", "r²SCAN+rVV10 single points in our DFT code, with a search for lower electronic states and Bader charges (96 atoms): 1,536 s on 8 vCPUs (AMD EPYC 9755).", "the phases, bands and saddle relaxed again in r²SCAN, in our DFT code, with steps from PET-MAD (96 atoms): 1,509 s on 8 vCPUs (AMD EPYC 9755).", "tighter r²SCAN relaxations of the phases in our DFT code (96 atoms): 256 s on 8 vCPUs (AMD EPYC 9755).", "r²SCAN single points in our DFT code, with a search for lower electronic states (96 atoms): 928 s on 8 vCPUs (AMD EPYC 9755).", "the phases, bands and saddle relaxed again in PBEsol, in our DFT code, with steps from PET-MAD (96 atoms): 1,777 s on 8 vCPUs (AMD EPYC 9755).", "tighter PBEsol relaxations of the phases in our DFT code (96 atoms): 212 s on 8 vCPUs (AMD EPYC 9755).", "PBEsol single points in our DFT code, with a search for lower electronic states (96 atoms): 151 s on 8 vCPUs (AMD EPYC 9755).", "the phases, bands and saddle relaxed again in LDA, in our DFT code, with steps from PET-MAD (96 atoms): 1,868 s on 8 vCPUs (AMD EPYC 9755).", "tighter LDA relaxations of the phases in our DFT code (96 atoms): 180 s on 8 vCPUs (AMD EPYC 9755).", "LDA single points in our DFT code, with a search for lower electronic states (96 atoms): 167 s on 8 vCPUs (AMD EPYC 9755).", "HSE06 single points in our DFT code, with a search for lower electronic states, 2 runs (96 atoms): 62 to 74 s each on one H100.", "r²SCAN+rVV10 single points in our DFT code, with a search for lower electronic states and Berry phases (96 atoms): 1,917 s on 8 vCPUs (AMD EPYC 9755).", "r²SCAN single points in our DFT code, with a search for lower electronic states and Berry phases (96 atoms): 2,199 s on 8 vCPUs (AMD EPYC 9755).", "PBEsol single points in our DFT code, with a search for lower electronic states and Berry phases (96 atoms): 570 s on 8 vCPUs (AMD EPYC 9755).", "LDA single points in our DFT code, with a search for lower electronic states and Berry phases (96 atoms): 422 s on 8 vCPUs (AMD EPYC 9755).", "r²SCAN+rVV10 single points in our DFT code, with a search for lower electronic states, 3 runs (96 atoms): 167 to 233 s each on 8 vCPUs (AMD EPYC 9755)."]}